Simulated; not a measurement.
{"formula": "AlOCl", "space_group": "Pmmn", "property": "relaxed structure and ground state", "method": {"name": "r²SCAN+rVV10", "program": "dft", "in_general": "The crystal is relaxed with density functional theory in a plane-wave PAW code, using r²SCAN+rVV10, with spin. That is r²SCAN, a meta-GGA functional, with the nonlocal rVV10 term for dispersion forces. DFT starts from a learned potential's guess (PET-MAD or PET-OMat) where that lies near the starting structure, and from the starting structure too where the guess goes far. A few collinear magnetic orders are tried wherever a moment survives, and the relaxation keeps the starting symmetry unless such an order lowers it. All this is at 0 K, for perfectly ordered crystals, without zero-point energy, spin–orbit coupling or a Hubbard U."}, "values": {"volume_Å3_per_atom": 14.73, "density_g_per_cm3": 2.95, "formation_energy_eV_per_atom": -2.691, "cohesive_energy_eV_per_atom": 5.33, "band_gap_eV": 6.64, "least_direct_gap_eV": 6.89, "magnetic_order": "none"}, "structure": {"origin_choice": 2, "cell": {"a": 3.142, "b": 3.612, "c": 7.787}, "sites": [["Al", "2a", 0.25, 0.25, 0.1056], ["O", "2b", 0.25, 0.75, 0.0496], ["Cl", "2b", 0.25, 0.75, 0.6797]], "relaxed_in": "r²SCAN+rVV10", "starting_structure": "a calculated one from the Materials Project", "before_relaxation": {"space_group": "Pmmn", "origin_choice": 2, "cell": {"a": 3.141, "b": 3.619, "c": 7.926}, "sites": [["Al", "2a", 0.25, 0.25, 0.1036], ["O", "2b", 0.25, 0.75, 0.0486], ["Cl", "2b", 0.25, 0.75, 0.6856]]}}, "notes_on_the_results": {"notes": ["Relaxed AlOCl: space group Pmmn, 6 atoms in the primitive cell, 14.73 Å³ per atom, 2.95 g/cm³", "Neighbours: Al has 4 O (2 at 1.86 and 2 at 1.98 Å) and 2 Cl at 2.29 Å [AlO₄Cl₂ octahedron, angles 82 to 105°]. O has 4 Al (2 at 1.86 and 2 at 1.98 Å). Cl has 2 Al at 2.29 Å (86° apart). The shortest Al–Al distance is 2.90 Å.", "The strongest bonds, judged by their lengths, form layers, and the shortest contact between those is Cl–Cl at 3.68 Å.", "Formation energy: −2.691 eV per atom, from fcc Al (space group Fm-3m), O₂ molecules and Cl₂ molecules.", "Cohesive energy: 5.33 eV per atom, from free atoms. The elements' own are Al 3.74, O 2.85, Cl 1.31. The calculated values leave out spin–orbit coupling.", "Magnetism: no moments survive from a start with parallel spins.", "Band gap (r²SCAN+rVV10): 6.64 eV, indirect, from a point near k = (0.42, 0, 0.5) to Γ. The least direct gap is 6.89 eV, at Γ. Here k is in the reciprocal axes of the conventional cell."]}, "run_times": {"this_calculation": ["r²SCAN+rVV10 single point (6 atoms, 100 k-points, spin-polarised): 9 s on 4 vCPUs (Intel Xeon).", "r²SCAN+rVV10 relaxation (6 atoms, 100 k-points, 9 steps): 15 s on 4 vCPUs (Intel Xeon).", "r²SCAN+rVV10 relaxation (6 atoms, 400 k-points, 2 steps): 5 s on 16 vCPUs (AMD EPYC).", "r²SCAN+rVV10 single point with band energies, 2 runs (6 atoms, 100 k-points): 7 s (bands at 16 k-points) and 9 s (bands at 130 k-points) on 4 vCPUs (Intel Xeon).", "Together these used 4.0 vCPU-minutes."]}}